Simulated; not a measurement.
{"formula": "Bi4SiSe7", "space_group": "P-3m1", "property": "point defect", "of": {"defect": "Bi vacancy", "site": ["Bi", "2d", "1/3", "2/3", 0.152]}, "method": {"name": "HSE06 supercell at one k-point, with the atoms held where r²SCAN+rVV10 left them after a search in PBEsol, and corrected for its size", "program": "VASP 6.6.1, with our DFT code for the band gap and the permittivities, and pydefect 0.10.1 for the correction"}, "notes": ["Only the nearest neighbours are listed, so longer bonds may be left out.", "The remaining notes are on the crystal's structure and ground state.", "The ground state's two gaps alone don't show whether spin–orbit coupling has inverted the bands.", "Without spin–orbit coupling, the gap in r²SCAN+rVV10 of a compound of Pb, Bi or Po can be far wider than the real one, as it is in PbTe and Bi₂Te₃.", "With spin–orbit coupling a gap in r²SCAN+rVV10 is usually too narrow, unless the bands are inverted, so it needn't be nearer the real one than the gap without."], "caution": "Some of these results are doubtful; see the notes after them.", "values": {"host_band_gap_eV": 0.8}, "structure": {"cell": {"a": 4.093, "c": 22.798}, "sites": [["Bi", "2d", "1/3", "2/3", 0.152], ["Bi", "2d", "1/3", "2/3", 0.4143], ["Si", "1a", 0, 0, 0], ["Se", "1b", 0, 0, 0.5], ["Se", "2c", 0, 0, 0.2214], ["Se", "2d", "1/3", "2/3", 0.655], ["Se", "2d", "1/3", "2/3", 0.9355]], "relaxed_in": "r²SCAN+rVV10", "starting_structure": "a calculated one from the Alexandria database"}, "ground_state": {"method": "r²SCAN+rVV10", "program": "our DFT code", "energy_above_hull_meV_per_atom": 112, "magnetic_order": "none"}, "notes_on_the_results": {"notes": ["By its imaginary polar vibration the perfect crystal would distort at 0 K, and these numbers are for the undistorted form.", "Charges from +3 to −1 were calculated, in a supercell of 84 atoms whose images lie 10.8 Å apart. There, at one mean-value k-point, away from Γ, VASP relaxed 16 defect structures with PBEsol, and then, with r²SCAN+rVV10, the best at each charge that the defect held. A relaxation stops, often at its first step in the second functional, once it is predicted to gain under 4 meV more in the first or 8 meV in the second, and that gain is counted. One that runs out of steps may have up to 50 meV left. The size correction (after Kumagai and Oba) uses a static permittivity taken as 17 to over 200 by axis. In our DFT code's perturbation theory with r²SCAN a polar vibration is imaginary, at 87i cm⁻¹, so the crystal has no static permittivity of its own, and that vibration is taken as real and very soft. Of two sites it is on the one that is lowest at a charge of +1, by 1.58 eV in PBEsol. Its other charges were started only there, and on another site its levels may differ.", "VASP then ran HSE06 on four of the defect's structures and on the perfect cell, with the atoms held. Those are the states that were stable in r²SCAN or might become so, and the hybrid hasn't tested any other charge. The valence-band top is the perfect cell's highest level, moved by r²SCAN's step from its k-point to the true top, and the gap of 0.8 eV is HSE06's by our DFT code. These values leave out spin–orbit coupling, which narrows the ground state's gap by 0.49 eV.", "As the Fermi level rises through the gap, the defect's charge seems to go from +3 to 0, then −1. (+3/0) isn't settled: at a charge of +2, not every starting structure settled in the search for a distortion that traps its electron. Whatever that state's energy, the charges +3 and +1 cross 0.60 eV above the valence-band top and 0.21 eV below the conduction-band bottom. The charge of 0 may not be stable at all, since the state at a charge of +2 may lie lower. (0/−1) isn't settled, and came out 0.73 eV above the valence-band top and 0.07 eV below the conduction-band bottom.", "Counting from the valence-band top, the study from r²SCAN+rVV10's energies, in the same gap, has (+3/+1) unsettled at 0.28 eV; (+1/0) at 0.32 eV; (0/−1) at 0.63 eV.", "At a charge of 0, with one unpaired electron and 34% of the atoms' spin on one Si, one Se atom nearby moves 1.0 Å away from the site, and then has 1 Si at 2.27 Å. At a charge of −1, its 6 nearest Se (at first 2.84 to 3.09 Å away) move by up to 0.6 Å outwards and 0.2 Å inwards. At a charge of +3, its 6 nearest Se (at first 2.84 to 3.09 Å away) move by up to 0.7 Å outwards and 0.3 Å inwards.", "Not every starting structure settled in the search for a distortion that traps an electron at a charge of +3, so a lower state at a charge of +2 may have been missed.", "These further numbers aren't settled. By HSE06's own states, at +3, +1, 0 and −1, (+3/0) lies 0.25 eV below the conduction-band bottom."], "on_the_method": {"known_error": "This sort of defect wasn't checked systematically, but donors' levels deeper than 0.1 eV were 0.3 eV from measured ones on average, and anion vacancies' 0.5 eV."}}, "run_times": {"this_property": ["Our DFT code, r²SCAN single point, 2 runs (12 atoms): 6 s (36 k-points) and 10 s (144 k-points) on 4 vCPUs (AMD EPYC).", "Our DFT code, r²SCAN single point with band energies (12 atoms, 144 k-points, bands at 72 k-points): 12 s on 16 vCPUs (AMD EPYC).", "Our DFT code, r²SCAN single point with band energies, 2 runs (12 atoms, 144 k-points): 12 s (bands at 12 k-points) and 13 s (bands at 20 k-points) on 4 vCPUs (AMD EPYC).", "Our DFT code, HSE06 single point with band energies (12 atoms, 98 k-points, bands at 5 k-points): 4.4 min on 16 vCPUs (AMD EPYC).", "Our DFT code, r²SCAN single point with band energies (12 atoms, 98 k-points, bands at 4 k-points): 14 s on 4 vCPUs (AMD EPYC).", "Our DFT code, r²SCAN DFPT Γ-point phonons, permittivity and Born charges with their ground state (12 atoms, 144 k-points, 441-point k-mesh for the density and further k-points of its own for the field's response): 2.2 min on 16 vCPUs (AMD EPYC).", "pydefect, finite-size charge corrections, 35 runs: 3 to 11 s each on 4 vCPUs, summing to 2.8 min.", "Its runs, timed or not, include those on the perfect crystal, and the semilocal search for the defect's structures."]}}